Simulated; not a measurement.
{"formula": "WO(Se2O5)(SeO3)", "space_group": "Cc", "property": "relaxed structure and formation energy", "method": {"name": "r²SCAN+rVV10", "program": "dft", "known_error": "On layered crystals in our tests, it missed measured formation enthalpies by 0.08 eV per atom and volumes by 1.9% on average. Its competing phases and elements may have used any of our builds. Put on one zero, their energies agreed within 0.13 meV per atom in nine of ten, but about one magnetic run in fifty ended in another state."}, "notes": ["The values with spin–orbit coupling rest on a further run, with no atom moved. All the others leave it out.", "The hull is built from a list of measured and predicted phases of these elements, in the same method. Most of those were relaxed by a learned potential and then loosely by DFT, which in a few left the potential's cell as it was.", "In our tests the cohesive energies of 22 transition metals missed by 0.4 eV per atom on average, and a compound carries its elements' errors in proportion.", "A label such as Se1 counts that element's sites, in the structure's order.", "The formation energy is relative to bcc W, trigonal Se and O₂ molecules.", "Our list of phases has no other structure of this formula, so none was compared.", "The gap in r²SCAN+rVV10 is typically 20 to 30% too narrow, by our tests."], "structure": {"cell": {"a": 13.913, "b": 6.462, "c": 9.229, "beta": 115.97}, "sites": [["W", "4a", 0, 0.2431, 0], ["Se", "4a", 0.1051, 0.1721, 0.3981], ["Se", "4a", 0.2577, 0.442, 0.8301], ["Se", "4a", 0.3685, 0.0932, 0.1154], ["O", "4a", -0.0046, 0.1898, 0.1985], ["O", "4a", 0.0242, 0.0412, 0.4697], ["O", "4a", 0.1313, 0.3199, 0.0805], ["O", "4a", 0.179, 0.0062, 0.8753], ["O", "4a", 0.2829, 0.291, 0.7115], ["O", "4a", 0.3426, 0.3411, 0.0447], ["O", "4a", 0.3391, 0.3466, 0.3734], ["O", "4a", 0.4329, 0.0146, 0.0028], ["O", "4a", 0.483, 0.1589, 0.2875]], "relaxed_in": "r²SCAN+rVV10", "before_relaxation": {"source": "a calculated one from the Alexandria database", "space_group": "Cc", "cell": {"a": 15.906, "b": 6.522, "c": 9.9, "beta": 120.23}, "sites": [["W", "4a", 0, 0.2503, 0], ["Se", "4a", 0.1027, 0.1441, 0.3902], ["Se", "4a", 0.2724, 0.4495, 0.8316], ["Se", "4a", 0.3751, 0.0798, 0.1097], ["O", "4a", 0.0016, 0.158, 0.1871], ["O", "4a", 0.0268, 0.0238, 0.4524], ["O", "4a", 0.1206, 0.3404, 0.0954], ["O", "4a", 0.1733, 0.0349, 0.8854], ["O", "4a", 0.2866, 0.2914, 0.7165], ["O", "4a", 0.3482, 0.3306, 0.0486], ["O", "4a", 0.3525, 0.3477, 0.3779], ["O", "4a", 0.4402, 0.017, 0.0166], ["O", "4a", 0.4758, 0.1329, 0.2962]]}}, "values": {"formation_energy_eV_per_atom": -1.177, "energy_above_hull_meV_per_atom": 62, "cohesive_energy_eV_per_atom": 4.42, "band_gap_eV": 2.62, "gap_is_direct": false, "least_direct_gap_eV": 2.72, "density_g_per_cm3": 5.03, "volume_Å3_per_atom": 14.35, "magnetic_order": "none", "formation_energy_with_spin_orbit_eV_per_atom": -1.17, "band_gap_with_spin_orbit_eV": 2.59, "least_direct_gap_with_spin_orbit_eV": 2.69, "dimensions_of_bonding": 2, "is_polar": true, "nearest_neighbours_Å": {"Se–O": 1.61, "W–O": 1.72}, "neighbours": {"W": "6 O at 1.72 to 2.10 Å [WO₆ octahedron, uneven bonds, angles 82 to 99°]", "Se1 and Se3": "3 O at 1.62 to 1.81 Å [SeO₃ trigonal pyramid]", "Se2": "3 O (1 at 1.61, 1 at 1.71 and 1 at 1.92 Å, the nearest two 109° apart)", "O1, O2, O7, O8 and O9": "1 Se at 1.71 to 1.81 Å and 1 W at 1.89 to 2.10 Å (Se–O–W 129 to 142°)", "O3": "1 W at 1.72 Å", "O4 and O5": "1 Se at 1.61 to 1.62 Å", "O6": "2 Se at 1.71 and 1.92 Å (130° apart)"}, "lowest_mixture_of_other_formulas": [{"formula": "SeO2", "space_group": "P4_2/mbc", "share_of_atoms": 0.692, "formation_energy_eV_per_atom": -0.753, "structure_is_from": "the Materials Project"}, {"formula": "WO3", "space_group": "P-1", "share_of_atoms": 0.308, "formation_energy_eV_per_atom": -2.332, "structure_is_from": "the Materials Project"}], "energy_above_that_mixture_meV_per_atom": 62}, "notes_on_the_results": {"notes": ["DFT reaches this structure both by itself and after a learned potential has taken the relaxation's first steps. No distortion of lower symmetry was looked for, except any that an order of spins or orbitals brings, so the crystal may be unstable against one.", "Through its 6 O, W shares corners with 5 Se. Through its 3 O, Se1 shares corners with 2 W. Through its 3 O, Se2 shares corners with 1 W and 1 Se (Se–O–Se 130°). Through its 3 O, Se3 shares corners with 2 W and 1 Se (Se–O–Se 130°).", "The strongest bonds, judged by their lengths, form layers, and the shortest contact between those is Se–O at 2.66 Å.", "No moments survive from a start with parallel spins.", "The band gap is indirect, from Γ to the zone-boundary point k = (1, 0, 0). The least direct gap lies at the zone-boundary point k = (1, 0, 0). Here k is in the reciprocal axes of the conventional cell."]}, "run_times": {"relaxation_and_ground_state": ["The learned potential PET-MAD, first guess at the structure, which DFT may not use (26 atoms): 14 s on 4 vCPUs (Intel Xeon).", "r²SCAN+rVV10 single point, 2 runs (26 atoms, spin-polarised): 15 s (30 k-points) and 16 s (24 k-points) on 16 vCPUs (AMD EPYC).", "r²SCAN+rVV10 single point (26 atoms, 18 k-points): 12 s on 4 vCPUs (AMD EPYC).", "r²SCAN+rVV10 relaxation, 4 runs (26 atoms): from 9 s (18 k-points, 2 steps) to 38 s (30 k-points, 13 steps) on 16 vCPUs (AMD EPYC), summing to 94 s.", "r²SCAN+rVV10 single point with band energies, 2 runs (26 atoms, 30 k-points): 11 s (bands at 11 k-points) and 22 s (bands at 84 k-points) on 16 vCPUs (AMD EPYC).", "r²SCAN+rVV10+SOC single point with band energies (26 atoms, 18 k-points, bands at 12 k-points): 39 s on 16 vCPUs (AMD EPYC).", "Together these used 54 vCPU-minutes."]}}